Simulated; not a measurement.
{"formula": "Ti2NiIr9", "space_group": "P4/mmm", "property": "Mössbauer parameters", "of": {"nucleus": "193Ir"}, "method": {"name": "r²SCAN", "program": "dft", "known_error": "These runs use's own PAW data, which differ from the ground state's."}, "notes": ["Spin–orbit coupling is left out, which can move the gradients at and beside Ir. In our tests it moved some heavy elements' by next to nothing, and Bi's in Bi₂Se₃ by over half.", "Where the asymmetry is near 1, the signs and Vzz's axis say little."], "caution": "Some of these results are doubtful; see the notes after them.", "structure": {"cell": {"a": 3.821, "c": 11.517}, "sites": [["Ti", "2g", 0, 0, 0.3306], ["Ni", "1a", 0, 0, 0], ["Ir", "1c", 0.5, 0.5, 0], ["Ir", "2e", 0, 0.5, 0.5], ["Ir", "2h", 0.5, 0.5, 0.3326], ["Ir", "4i", 0, 0.5, 0.1639]], "relaxed_in": "r²SCAN", "starting_structure": "a calculated one from the Alexandria database"}, "values": {"sites": {"Ir1": {"isomer_shift_mm_per_s": 0.36, "quadrupole_splitting_mm_per_s": -0.43, "Vzz_1e21_V_per_m2": -2.76, "asymmetry": 0, "Vzz_axis": "along c"}, "Ir2": {"isomer_shift_mm_per_s": 0.75, "quadrupole_splitting_mm_per_s": -0.66, "Vzz_1e21_V_per_m2": -3.83, "asymmetry": 0.88, "Vzz_axis": "at right angles to c"}, "Ir3": {"isomer_shift_mm_per_s": 0.76, "quadrupole_splitting_mm_per_s": -1.29, "Vzz_1e21_V_per_m2": -8.37, "asymmetry": 0, "Vzz_axis": "along c"}, "Ir4": {"isomer_shift_mm_per_s": 0.53, "quadrupole_splitting_mm_per_s": -0.67, "Vzz_1e21_V_per_m2": -4.27, "asymmetry": 0.28, "Vzz_axis": "at right angles to c"}}, "mean_isomer_shift_mm_per_s": 0.61}, "ground_state": {"method": "r²SCAN", "program": "dft", "energy_above_hull_meV_per_atom": 45, "magnetic_order": "none", "kind_of_order_is_decided_in_this_method": false}, "notes_on_the_results": {"notes": ["The parameters are for atoms at rest. Velocities are for the γ ray of 73 keV. The splitting has the sign of eQVzz, for the ground level's tabulated quadrupole moment Q of +751 mb (Stone, IAEA, INDC(NDS)-0833, 2021). A site's number counts its element's sites in the structure's order.", "At Ir1, a coarser mesh of k-points changes the quadrupole splitting by 0.09 mm/s.", "At Ir2, a coarser mesh of k-points changes the quadrupole splitting by 0.04 mm/s.", "At Ir4, a coarser mesh of k-points changes the quadrupole splitting by 0.04 mm/s.", "By Löwdin's projections in the DFT code, Ir2's d orbitals hold 7.92 electrons, and dxy + dx²−y² − (dxz + dyz)/2 − dz² is +0.10, with z along the axis of Vzz; Ir3's d orbitals hold 7.92 electrons, and dxy + dx²−y² − (dxz + dyz)/2 − dz² is +0.08, with z along the axis of Vzz; Ir4's d orbitals hold 7.92 electrons, and dxy + dx²−y² − (dxz + dyz)/2 − dz² is +0.09, with z along the axis of Vzz. These counts move charge from anions to cations, so they compare only between sites with like neighbours, and to about 0.03 electron. A positive imbalance makes Vzz more positive, but uneven p orbitals, which aren't counted, often outweigh it.", "The isomer shift is against Ir metal, from the density at the nucleus by a straight line that is fitted to the measured shifts of 7 sites. So few sites make the known error itself unsure, and five of them are complex ions, which we calculated in salts of our own choice.", "The remaining notes are on the crystal's structure and ground state.", "The magnetic order is undecided, since the lowest states are too close to rank with confidence."]}, "run_times": {"this_property": ["r²SCAN single point with electric field gradients (12 atoms, 1,152 k-points): 1.7 min on 4 vCPUs (Intel Xeon).", "r²SCAN single point with electric field gradients on a coarser k-mesh as a check (12 atoms, 486 k-points): 30 s on 4 vCPUs (Intel Xeon).", "r²SCAN single point (12 atoms, 648 k-points): 62 s on 4 vCPUs (Intel Xeon).", "Together these used 13 vCPU-minutes."]}}